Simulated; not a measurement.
{"formula": "La2Ni4Ga3Al", "space_group": "P-4m2", "property": "relaxed structure and formation energy", "method": {"name": "r²SCAN", "program": "dft", "known_error": "On alloys and other crystals with few anions or none in our tests, it missed measured formation enthalpies by 0.05 eV per atom and volumes by 1.5% on average. Its competing phases and elements may have used any of our builds. Put on one zero, their energies agreed within 0.13 meV per atom in nine of ten, but about one magnetic run in fifty ended in another state."}, "notes": ["A learned potential took the relaxation's first steps, and DFT finished it. No distortion of lower symmetry was looked for, except any that an order of spins or orbitals brings, so the crystal may be unstable against one.", "The hull is built from a list of measured and predicted phases of these elements, in the same method. Most of those were relaxed by a learned potential and then loosely by DFT, which in a few left the potential's cell as it was.", "In our tests the cohesive energies of 22 transition metals missed by 0.4 eV per atom on average, and a compound carries its elements' errors in proportion.", "The states at the Fermi level are averaged over about 0.1 eV.", "A label such as Ni1 counts that element's sites, in the structure's order.", "Our list of phases has no other structure of this formula, so none was compared."], "caution": "Some of these results are doubtful; see the notes after them.", "values": {"formation_energy_eV_per_atom": -0.559, "energy_above_hull_meV_per_atom": 50, "cohesive_energy_eV_per_atom": 4.42, "band_gap_eV": 0.0, "states_at_fermi_level_per_eV_per_atom": 0.73, "unenhanced_sommerfeld_coefficient_mJ_per_K2_per_mol_of_atoms": 1.71, "density_g_per_cm3": 7.16, "volume_Å3_per_atom": 17.38, "magnetic_order": "none", "kind_of_order_is_decided_in_this_method": false, "list_of_orders": [{"order": "parallel spins", "energy_meV_per_magnetic_atom": -1.3}, {"order": "no moments", "energy_meV_per_magnetic_atom": 0}], "dimensions_of_bonding": 3, "is_polar": false, "nearest_neighbours_Å": {"Ni–Ga": 2.4, "Ni–Al": 2.47, "La–Ni": 3.17}, "neighbours": {"La": "8 Ni (4 at 3.17 and 4 at 3.23 Å), 6 Ga (4 at 3.23 and 2 at 3.28 Å) and 2 Al at 3.28 Å", "Ni1 and Ni2": "4 Ga at 2.40 Å, 4 Ni at 2.99 Å and 4 La at 3.17 Å", "Ni3": "3 Ga (1 at 2.45 and 2 at 2.47 Å), 2 Al at 2.47 Å and 4 La at 3.23 Å", "Ga1": "4 Ni at 2.47 Å, 4 Al at 2.99 Å and 4 La at 3.28 Å", "Ga2": "5 Ni (4 at 2.40 and 1 at 2.45 Å) and 4 La at 3.23 Å", "Al": "4 Ni at 2.47 Å, 4 Ga at 2.99 Å and 4 La at 3.28 Å"}, "shortest_distances_of_other_pairs_Å": {"Ga–Ga": 3.76}, "lowest_mixture_of_other_formulas": [{"formula": "LaNiGa2", "space_group": "Cmmm", "share_of_atoms": 0.4, "formation_energy_eV_per_atom": -0.672, "structure_is_from": "the Materials Project"}, {"formula": "Ni5Al3", "space_group": "Cmmm", "share_of_atoms": 0.267, "formation_energy_eV_per_atom": -0.559, "structure_is_from": "the Materials Project"}, {"formula": "LaNiGa", "space_group": "P2_1/c", "share_of_atoms": 0.267, "formation_energy_eV_per_atom": -0.615, "structure_is_from": "the Materials Project"}, {"formula": "LaNi4Ga", "space_group": "Cmmm", "share_of_atoms": 0.067, "formation_energy_eV_per_atom": -0.408, "structure_is_by_analogy": true}], "energy_above_that_mixture_meV_per_atom": 50}, "structure": {"cell": {"a": 4.228, "c": 9.721}, "sites": [["La", "2g", 0, 0.5, 0.2427], ["Ni", "1a", 0, 0, 0], ["Ni", "1b", 0.5, 0.5, 0], ["Ni", "2g", 0, 0.5, 0.6306], ["Ga", "1c", 0.5, 0.5, 0.5], ["Ga", "2g", 0, 0.5, 0.8826], ["Al", "1d", 0, 0, 0.5]], "relaxed_in": "r²SCAN", "before_relaxation": {"source": "a calculated one from the Alexandria database", "space_group": "P-4m2", "cell": {"a": 4.263, "c": 9.748}, "sites": [["La", "2g", 0, 0.5, 0.2434], ["Ni", "1a", 0, 0, 0], ["Ni", "1b", 0.5, 0.5, 0], ["Ni", "2g", 0, 0.5, 0.6298], ["Ga", "1c", 0.5, 0.5, 0.5], ["Ga", "2g", 0, 0.5, 0.8808], ["Al", "1d", 0, 0, 0.5]]}}, "notes_on_the_results": {"notes": ["The formation energy is relative to double hcp La, ferromagnetic fcc Ni, α-Ga and fcc Al.", "The magnetic order is undecided, since the lowest states are too close to rank with confidence. One of them has a net moment of 0.4 μB per formula unit, and the values are for another.", "This is the lowest state found from seven collinear starts. The list's distances and energies, per magnetic atom, are from rougher runs with fewer k-points, on the structure relaxed from parallel spins. The differences below zero are too small for those runs to tell, and the lowest had no final run. The atoms that count as magnetic here are half of the Ni."]}, "run_times": {"relaxation_and_ground_state": ["The learned potential PET-OMat, first guess at the structure, which DFT may not use (10 atoms): 11 s on 4 vCPUs (AMD EPYC).", "r²SCAN single point, 10 runs: from 12 s (10 atoms, 196 k-points, light settings) to 99 s (20 atoms, 98 k-points, spin-polarised, light settings) on 4 vCPUs (AMD EPYC), summing to 4.8 min.", "r²SCAN single point, 2 runs (20 atoms, spin-polarised, light settings): 33 s (128 k-points) and 69 s (108 k-points) on 16 vCPUs (AMD EPYC).", "r²SCAN relaxation (10 atoms, 256 k-points, 5 steps): 14 s on 16 vCPUs (AMD EPYC).", "r²SCAN single point with band energies (10 atoms, 256 k-points, bands at 144 k-points): 13 s on 16 vCPUs (AMD EPYC).", "Together these used 54 vCPU-minutes."]}}